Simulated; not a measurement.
{"formula": "V2Pd", "space_group": "P4/nmm", "property": "magnetic moments under pressure", "method": {"name": "r²SCAN, from cells of slightly less and more volume with the shape and atoms relaxed, at 0 K", "program": "dft", "known_error": "In our tests of r²SCAN on three strongly magnetic metals, the net moment's fall with pressure was within 12% of the measured one in two of them, but three times too small in YFe₂, and in 29 crystals whose d ln m/d ln V was 1 or more, another meta-GGA found no magnetic order in half, and typically differed by a factor of two in the rest."}, "notes": ["The remaining notes are on the crystal's structure and ground state.", "r²SCAN can give a metal moments that are too large, or that the real one lacks, and can choose the wrong order."], "values": {"log_moment_slope_with_log_volume": 7.76, "hydrostatic_bulk_modulus_GPa": 166}, "structure": {"origin_choice": 2, "cell": {"a": 2.982, "c": 9.387}, "sites": [["V", "2c", 0.25, 0.25, 0.0769], ["V", "2c", 0.25, 0.25, 0.7641], ["Pd", "2c", 0.25, 0.25, 0.397]], "relaxed_in": "r²SCAN", "starting_structure": "a guess, made by putting other elements into another crystal's structure, and relaxing or resizing it with learned potentials"}, "ground_state": {"method": "r²SCAN", "program": "dft", "energy_above_hull_meV_per_atom": 1, "magnetic_order": "antiferromagnetic"}, "notes_on_the_results": {"notes": ["With 2% less and more volume (steps of 0.02 in ln V), and the shape and atoms relaxed, in the same magnetic order, the pressure changes by +3.49 and −3.16 GPa, which is a bulk modulus of 166 GPa. Each 1% of volume changes a by 0.32% and c by 0.36%.", "The integral of the spin density's size, which is 0.48 μB per atom, changes by −16.56% when squeezed and by +14.47% when stretched, so d ln m/d ln V is 7.76.", "The remaining notes are on the crystal's structure and ground state.", "An estimate puts this formula's other structure higher. It rests on a stored DFT result in the DFT code's r²SCAN."]}, "run_times": {"this_property": ["r²SCAN relaxation in a fixed cell, 6 runs (12 atoms, 504 k-points, spin-polarised): from 32 s (3 steps) to 41 s (4 steps) on 16 vCPUs (AMD EPYC), summing to 3.6 min."]}}